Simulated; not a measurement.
{"formula": "YAlF6", "space_group": "Fm-3m", "property": "doping limits", "method": {"name": "r²SCAN supercells of the charged native defects, at one k-point, corrected for their size, and set against HSE06's band edges", "program": "VASP 6.6.1, with our DFT code for the band edges and the permittivity, and pydefect 0.10.1 for the correction", "known_error": "Where two crystals' limits differed by 0.75 eV or more, the one with the lower value had reached the higher measured carrier density in 26 of 26 p-type pairs, mostly against three oxides, and 36 of 47 n-type ones, and in wide gaps the limits can be too hopeful by 0.7 eV or more."}, "notes": ["The limits are from vacancies of Y, Al and F; interstitial Y, Al and F; the antisites F on Y, F on Al, Y on F and Al on F. Net charges are in brackets, with any spin. With its electrons paired, each is taken at its usual charges, or, if it has none, at growing charges of both signs, up to one that is too great for it, and beyond 4 only as far as its ions' full charges lead. Unpaired electrons are tried where one of those states has a level for them. A listed state needn't be the defect's stable one anywhere in the gap, and at a high charge may include carriers that the host traps beside it. The supercell has 48 atoms, and its images lie 9.7 Å apart. There, at one mean-value k-point, away from Γ, VASP relaxed 66 defect structures with PBEsol, and then, with r²SCAN, each defect's best at each charge that it held. A relaxation stops, often at its first step in the second functional, once it is predicted to gain under 4 meV more in the first or 8 meV in the second, and that gain is counted. One that runs out of steps may have up to 50 meV left. The size correction (after Kumagai and Oba) uses a static permittivity of 5.1.", "A limit is the Fermi level at which the first of these native defects costs nothing, and says nothing of whether a dopant dissolves or is shallow. The growth may be as rich in F as the element is at 0 K, and isn't limited by the hot gas.", "The remaining notes are on the crystal's structure and ground state.", "The gap of a halide in r²SCAN is typically 25 to 35% too narrow, by our tests."], "caution": "Some of these results are doubtful; see the notes after them.", "structure": {"cell": {"a": 7.949}, "sites": [["Y", "4a", 0, 0, 0], ["Al", "4b", 0.5, 0.5, 0.5], ["F", "24e", 0.273, 0, 0]], "relaxed_in": "r²SCAN", "starting_structure": "a calculated one from the Alexandria database"}, "values": {"host_band_gap_eV": 9.56, "p_type_limit_above_valence_band_eV": 0.39, "n_type_limit_below_conduction_band_eV": 0.72, "growth_for_these_limits": "the best for each doping", "are_only_lower_bounds": true}, "ground_state": {"method": "r²SCAN", "program": "our DFT code", "energy_above_hull_meV_per_atom": 43, "magnetic_order": "none"}, "notes_on_the_results": {"notes": ["Aligned by the mean electrostatic potential, HSE06's valence-band top lies 1.11 eV below r²SCAN's, and its conduction-band bottom 0.27 eV above r²SCAN's, whose gap is 8.18 eV with the supercell's settings. The chemical potentials are bounded by the crystal's competing phases, calculated in our DFT code with r²SCAN at 0 K. Any lower form of its own formula is ignored. These energies put the crystal 43 meV per atom above its competing phases of other formulas, so it is taken as level with them, which narrows the chemical potentials' range or fixes them.", "p-type limit: 0.39 eV, counted from the valence-band top into the gap. With the Fermi level there, interstitial Y (3+) costs nothing. This is with chemical potentials, counted from the elements at 0 K, of −17.94 eV for Y, −15.48 eV for Al and 0.00 eV for F, in equilibrium with F₂, solid AlF₃ from the Materials Project and solid YF₃ from the Materials Project.", "In that growth, with the Fermi level at the valence-band top, the formation energies, in the order in which the donors would pin it, are −1.17 eV for interstitial Y (3+), −0.05 eV for interstitial F (+), 0.01 eV for the F vacancy (+), 0.29 eV for F on Y (3+, spin 1/2), 0.78 eV for F on Al (2+), 1.11 eV for F on Y (2+, spin 2), 2.59 eV for Al on F (4+), 1.66 eV for F on Al (+, spin 1/2), 5.85 eV for Y on F (3+, spin 1/2), 2.09 eV for F on Y (+, spin 3/2), 8.05 eV for Al on F (3+, spin 1/2), 5.94 eV for interstitial Y (2+, spin 1/2), 11.57 eV for Y on F (2+), 12.17 eV for Al on F (2+) and 18.37 eV for Al on F (+, spin 1/2). For interstitial Al (3+), F on Al (4+), Y on F (4+) and Y on F (+) there is only a rough estimate from PBEsol, by which each would pin the Fermi level later. Interstitial Y (3+) has 12 F at 2.45 to 2.56 Å.", "n-type limit: 0.72 eV, counted from the conduction-band bottom into the gap. With the Fermi level there, interstitial F (−) costs nothing. This is with chemical potentials, counted from the elements at 0 K, of −2.46 eV for Y, 0.00 eV for Al and −5.16 eV for F, in equilibrium with elemental Al, solid AlF₃ from the Materials Project and solid YF₃ from the Materials Project.", "In that growth, with the Fermi level at the conduction-band bottom, the formation energies, in the order in which the acceptors would pin it, are −0.72 eV for interstitial F (−), 0.13 eV for the Al vacancy (3−), 1.33 eV for the Y vacancy (3−), 0.62 eV for the F vacancy (−), 1.94 eV for Al on F (3−, spin 1/2), 1.33 eV for the F vacancy (2−, spin 1/2), 2.70 eV for Al on F (4−), 4.79 eV for Al on F (5−, spin 1/2), 2.53 eV for Al on F (2−), 5.42 eV for F on Al (3−, spin 1/2), 6.22 eV for the Al vacancy (2−, spin 1/2), 6.33 eV for the Y vacancy (2−, spin 1/2), 3.28 eV for Al on F (−, spin 1/2), 11.04 eV for F on Al (2−), 11.35 eV for F on Y (2−), 17.15 eV for F on Y (−, spin 1/2) and 17.53 eV for F on Al (−, spin 1/2). Where a defect costs more at a greater charge, by these energies it never takes that charge with the Fermi level in the gap. For F on Y (4−), F on Y (3−), F on Al (4−), Y on F (2−) and Y on F (4−) there is only a rough estimate from PBEsol, by which each would pin the Fermi level later. Interstitial F (−) has 1 Y at 2.07 Å.", "HSE06 often falls short in a gap this wide. DD-RSH-CAM, a hybrid whose exact exchange follows the crystal's screening in r²SCAN, puts the band edges 14.5 eV apart, by our DFT code and without spin–orbit coupling. With its edges in place of HSE06's, the same defects would give a p-type limit of 4.07 eV and an n-type limit of 1.95 eV. That can't be trusted across so large a difference, but the limits from HSE06 are probably too hopeful.", "F on Y (4+) and F on Al (3+) are left out, since each doesn't hold that charge here, and takes electrons from the valence band or from distant atoms. Whether a defect holds a charge was tested only in PBEsol or r²SCAN, so a state that is left out might be held with the Fermi level between r²SCAN's band edge and HSE06's. The p-type limit lies beyond r²SCAN's own band edge, so such a state could pin the Fermi level sooner. One of the runs for each of F on Y (2+, spin 2), F on Y (+, spin 3/2) and F on Al (4+) gave no usable energy, so a cheaper form may have been missed.", "A self-trapped hole in the perfect crystal, which isn't counted here, costs nothing with the Fermi level 1.68 eV above the valence-band top, so by this method it pins the Fermi level there first."]}, "run_times": {"this_property": ["Our DFT code, r²SCAN single point (8 atoms, 4×4×4 k-mesh): 6 s on 4 vCPUs (Intel Xeon).", "Our DFT code, HSE06 single point (8 atoms, 4×4×4 k-mesh): 13 s on 16 vCPUs (Intel Xeon).", "Our DFT code, r²SCAN single point with band energies (8 atoms, 5×5×5 k-mesh, bands at 4 k-points): 6 s on 4 vCPUs (Intel Xeon).", "Our DFT code, r²SCAN DFPT Γ-point phonons, permittivity and Born charges with their ground state (8 atoms, 4×4×4 k-mesh, further k-points of its own for the field's response): 30 s on 4 vCPUs (Intel Xeon).", "pydefect, finite-size charge corrections, 105 runs: 1 to 3 s each on 4 vCPUs (AMD EPYC), summing to 3.8 min.", "Our DFT code, r²SCAN DFPT permittivity and Born charges with their ground state (8 atoms, 4×4×4 k-mesh, further k-points of its own for the field's response): 13 s on 4 vCPUs (Intel Xeon).", "Our DFT code, RPA@r²SCAN dielectric matrix at one q-point with its ground state (8 atoms, 4 k-points, 1,127 empty bands, 150 eV screening cutoff): 23 s on 16 vCPUs (Intel Xeon).", "Our DFT code, DD-RSH-CAM single point (8 atoms, 4×4×4 k-mesh): 9 s on 16 vCPUs (Intel Xeon).", "Its runs, timed or not, include those on the perfect crystal, and any on an element, but not those behind its hull of competing phases."]}}